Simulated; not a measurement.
{"formula": "Pa2Sn2Se7", "space_group": "Imm2", "property": "Bader charges", "method": {"name": "r²SCAN+rVV10, with Bader's analysis of the density", "program": "our DFT code", "known_error": "In our tests on over 100 crystals, our DFT code's and VASP's mean charges of an element differed by 0.01 e in the median, and by about 0.3 e at most, in perchlorates, where our DFT code's match a calculation with all the electrons."}, "notes": ["Sites are numbered by element in the order of the structure's list, and are given only where an element's atoms differ by 0.05 e or more.", "A Bader charge is not an oxidation state: in a salt it's usually smaller, and in an alloy it also counts how the atoms share the space.", "Our own script averages the atoms' charges, and gives any maximum of the density on a bond between two like atoms of a non-metal or metalloid to those atoms.", "The values leave out spin–orbit coupling.", "The remaining notes are on the crystal's structure and ground state.", "Few compounds of Pa have been made, so a missing competing phase is likelier than usual.", "The ground state's two gaps alone don't show whether spin–orbit coupling has inverted the bands.", "With spin–orbit coupling a gap in r²SCAN+rVV10 is usually too narrow, unless the bands are inverted, so it needn't be nearer the real one than the gap without."], "caution": "The crystal's structure or ground state is in some doubt; see the notes after the results.", "structure": {"cell": {"a": 4.003, "b": 15.131, "c": 9.13}, "sites": [["Pa", "4d", 0, 0.242, 0], ["Sn", "2a", 0, 0, 0.2432], ["Sn", "2b", 0, 0.5, 0.2394], ["Se", "2a", 0, 0, 0.9428], ["Se", "4d", 0, 0.1277, 0.5133], ["Se", "4d", 0, 0.3182, 0.3031], ["Se", "4d", 0, 0.3489, 0.6908]], "relaxed_in": "r²SCAN+rVV10", "starting_structure": "a calculated one from the Alexandria database"}, "values": {"mean_charges_e": {"Pa": 2.13, "Sn": 1.01, "Se": -0.9}, "charges_of_unlike_sites_e": {"Se1": -0.89, "Se2": -0.87, "Se3": -0.9, "Se4": -0.93}, "mean_basin_volumes_Å3": {"Pa": 19.7, "Sn": 23.0, "Se": 27.3}}, "ground_state": {"method": "r²SCAN+rVV10", "program": "our DFT code", "energy_above_hull_meV_per_atom": 23, "magnetic_order": "none"}, "notes_on_the_results": {"notes": ["The remaining notes are on the crystal's structure and ground state.", "At its size, the gap in r²SCAN+rVV10 is typically 20 to 40% too narrow, by our tests, and can be under half the real one."]}, "run_times": {"this_property": ["Our DFT code, r²SCAN+rVV10 single point with Bader charges (11 atoms, 135 k-points): 2.2 min on 4 vCPUs (Intel Xeon)."]}}